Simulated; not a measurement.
{"material": "Ru(0001) on MgWO₄(010) (wolframite structure)", "family": "metal films on oxides and halides", "design": {"metal": "Ru(0001)", "substrate": "MgWO4(010)"}, "interface": "Ru(0001) on MgWO₄(010) (wolframite structure)", "metal_structure": "hcp", "model": "A clean film on a clean face, at 0 K. It is strained to a common cell with at least six of its atoms to a layer, and never to a smaller one or a multiple of that, even where the two lattices match, so it usually meets the face at many different sites. The work of adhesion is the work to part them, or twice the metal's surface energy if that is less. The contact angle follows from it by the Young–Dupré equation.", "method": "r²SCAN+rVV10 with PAW at 450 eV, in the DFT code. The learned potential PET-MAD searched for the face's reconstruction and the film's placing, and DFT relaxed the lowest that it found, with the ceramic's lower half held and the film's outer layers rigid. There is no dipole correction. Each material's crystal and surface energy, and an insulator's band edges, were calculated once beforehand, and aren't among this design's timed runs.", "check_against_measurements": {"summary": "The work of adhesion was compared with published wetting, mostly read at second hand (Harding 1970, Ogino 1973, Li 1992, Gladkikh 2015, and others). Nearly all is of liquid drops, whose works were divided by 0.78, the median ratio of the liquids' measured tensions to the calculated surface energies. On 46 pairs, changes were 0.73 J/m² off, against 0.84 for predicting none, but changes of substrate alone were no better than predicting none, and Fe, Co and Ni on silica came out about 1 J/m² too low. So the least change is supported only for a change of metal. A single contact angle, fitted to all pairs, does better, at 0.60. Pairs that reacted in the laboratory were left out, though some are allowed here, such as Ti on MgO. The angle was not scored, and the height and the barrier are unchecked. Three pairs that were found later, on Y₂O₃ and BaTiO₃, were missed by 0.4 to 0.6 J/m², and leave those figures nearly as they are. Only 16 of the listed crystals were compared, so the rest are unchecked, as are films of Sb, Bi and compounds.", "properties": {"work of adhesion": {"bar": "missed, with an error in a change of 0.73 J/m² where at most 0.45 was allowed, and 73% of signs right where 80% were needed", "least_change_taken_as_resolved": "0.8 J/m²"}}, "failed": {"a work of adhesion's change between two substrates": "an error in a change of 0.68 J/m², against a bar of 0.45 and 0.60 for predicting no change"}}, "known_limit": "The work to part is the strained film's, while the metal's surface energy is the unstrained one. The contact angle, the cap on the work of adhesion and any interface energy therefore mix the two, and may be biased where the strain changes the film's area by over 5%, as it does in this cell. The size of that bias wasn't calculated.", "warnings": ["A barrier below about 1 eV may be no barrier at all, since r²SCAN's Fermi level stops near its own conduction edge, which lies up to 0.8 eV below HSE06's.", "There is no Hubbard U, and no spin unless the metal is a magnet, so electrons that pass to the oxide's cations are poorly described."], "work_of_adhesion_J_per_m2": 1.13, "work_to_part_J_per_m2": 1.13, "work_to_part_before_sides_relax_J_per_m2": 1.32, "work_to_part_by_PET_MAD_J_per_m2": 0.63, "given_back_as_sides_relax_J_per_m2": {"film": 0.06, "ceramic": 0.13}, "contact_angle_degrees": 131, "metal_surface_energy_J_per_m2": 3.24, "ceramic_surface_energy_mean_of_both_faces_J_per_m2": 0.84, "first_layer_above_highest_ceramic_atom_angstrom": 2.04, "first_layer_to_nearest_ceramic_atom": {"Ru–O": {"least_angstrom": 2.12, "mean_angstrom": 2.48, "film_atoms": 10, "film_atoms_near_the_least": 6, "near_means_within_angstrom": 0.35}, "Ru–Mg": {"least_angstrom": 2.81, "mean_angstrom": 3.13, "film_atoms": 10, "film_atoms_near_the_least": 6, "near_means_within_angstrom": 0.35}, "Ru–W": {"least_angstrom": 3.5, "mean_angstrom": 3.72, "film_atoms": 10, "film_atoms_near_the_least": 6, "near_means_within_angstrom": 0.35}}, "in_the_top_angstrom_of_a_cell_of_the_bare_face": "2 O and 1 Mg", "area_angstrom2": 68.8, "film_principal_strains": [0.0531, 0.0378], "angle_as_laid_between_film_shortest_in_plane_bond_and_face_shortest_repeat_degrees": 0.0, "k_mesh": [5, 2, 1], "electron_barrier_with_HSE06_edges_eV": 0.66, "ceramic_HSE06_gap_on_its_mesh_eV": 4.88, "barrier_range_over_the_middle_atoms_eV": 0.22, "barrier_definition": "The bulk's HSE06 conduction edge, lined up on the electrostatic potential at the slab's middle atoms, less the slab's r²SCAN+rVV10 Fermi level. The range is the span of those atoms' line-ups. That span is between single sites of a thin, relaxed slab, and isn't the mean's error. In 173 test designs the innermost atoms alone moved the mean by at most about 0.25 eV.", "bulk_HSE06_and_r2SCAN_edges_seconds_on_16_CPUs": 31, "crystals": ["MgWO₄ is indexed in P2/c, with a = 4.668 Å, b = 5.663 Å, c = 4.911 Å, β = 90.5°, as DFT relaxed it. It started from the Crystallography Open Database's entry 9013903, which PET-MAD relaxed first."], "structure_relaxed_by_PET_MAD": {"cell_angstrom": [[-4.911, 0.0, 0.0], [0.115, -14.005, 0.0], [0.0, 0.0, 29.453]], "elements": ["O", "O", "O", "O", "O", "O", "Mg", "Mg", "Mg", "W", "W", "W", "O", "O", "O", "O", "O", "O", "O", "O", "O", "O", "O", "O", "W", "W", "W", "Mg", "Mg", "Mg", "O", "O", "O", "O", "O", "O", "O", "O", "O", "O", "O", "O", "Mg", "Mg", "Mg", "W", "W", "W", "O", "O", "O", "O", "O", "O", "O", "O", "O", "O", "O", "O", "W", "W", "W", "Mg", "Mg", "Mg", "O", "O", "O", "O", "O", "O", "Ru", "Ru", "Ru", "Ru", "Ru", "Ru", "Ru", "Ru", "Ru", "Ru", "Ru", "Ru", "Ru", "Ru", "Ru", "Ru", "Ru", "Ru", "Ru", "Ru", "Ru", "Ru", "Ru", "Ru", "Ru", "Ru", "Ru", "Ru", "Ru", "Ru", "Ru", "Ru", "Ru", "Ru", "Ru", "Ru", "Ru", "Ru", "Ru", "Ru"], "positions_angstrom": [[-2.027, -8.118, 5.506], [-2.065, -3.45, 5.506], [-1.988, -12.786, 5.506], [-0.29, -5.864, 5.5], [-0.328, -1.196, 5.5], [-0.251, -10.532, 5.5], [-3.593, -9.325, 6.029], [-3.632, -4.656, 6.029], [-3.555, -13.993, 6.029], [-1.159, -6.986, 6.571], [-1.197, -2.318, 6.571], [-1.121, -11.654, 6.571], [-4.56, -8.025, 7.076], [-4.599, -3.357, 7.076], [-4.522, -12.694, 7.076], [-2.674, -5.964, 7.076], [-2.712, -1.295, 7.076], [-2.636, -10.632, 7.076], [-0.244, -5.981, 8.261], [-0.282, -1.312, 8.261], [-0.205, -10.649, 8.261], [-2.093, -8.019, 8.265], [-2.131, -3.351, 8.265], [-2.054, -12.688, 8.265], [-3.622, -7.005, 8.715], [-3.661, -2.337, 8.715], [-3.584, -11.674, 8.715], [-1.151, -9.337, 9.537], [-1.189, -4.668, 9.537], [-1.228, 0.0, 9.537], [-2.893, -5.802, 9.818], [-2.931, -1.134, 9.818], [-2.855, -10.47, 9.818], [-4.358, -8.203, 9.818], [-4.396, -3.535, 9.818], [-4.32, -12.871, 9.818], [-1.906, -8.202, 11.211], [-1.936, -3.537, 11.241], [-1.871, -12.864, 11.189], [-0.433, -5.808, 11.202], [-0.479, -1.139, 11.238], [-0.399, -10.469, 11.21], [-3.608, -9.339, 11.432], [-3.649, -4.662, 11.437], [-3.678, -0.01, 11.434], [-1.164, -7.005, 12.297], [-1.206, -2.337, 12.335], [-1.142, -11.673, 12.29], [-4.537, -8.022, 12.766], [-4.568, -3.345, 12.804], [-4.507, -12.697, 12.747], [-2.709, -5.976, 12.756], [-2.759, -1.323, 12.793], [-2.676, -10.648, 12.763], [-0.235, -5.942, 13.924], [-0.294, -1.312, 14.003], [-0.197, -10.631, 13.954], [-2.098, -8.039, 13.961], [-2.118, -3.342, 14.017], [-2.069, -12.734, 13.905], [-3.616, -6.971, 14.363], [-3.658, -2.315, 14.436], [-3.595, -11.698, 14.358], [-1.144, -9.335, 15.131], [-1.177, -4.677, 15.119], [-1.23, 0.024, 15.104], [-2.761, -5.889, 15.535], [-2.877, -1.125, 15.568], [-2.697, -10.676, 15.555], [-4.49, -8.025, 15.556], [-4.433, -3.477, 15.606], [-4.465, -12.775, 15.525], [-0.028, -1.668, 17.758], [-2.52, -0.373, 17.644], [0.065, -4.345, 17.664], [-2.411, -3.081, 17.768], [0.081, -7.365, 17.66], [-2.462, -5.85, 17.634], [0.072, -10.049, 17.78], [-2.403, -8.676, 17.779], [0.136, -12.858, 17.625], [-2.384, -11.365, 17.664], [-0.807, -3.085, 19.742], [-3.273, -1.654, 19.756], [-0.777, -5.867, 19.643], [-3.247, -4.498, 19.716], [-0.757, -8.636, 19.735], [-3.237, -7.228, 19.71], [-0.756, -11.509, 19.688], [-3.18, -10.098, 19.766], [-0.852, -0.232, 19.676], [-3.163, -12.872, 19.658], [0.007, -1.664, 21.825], [-2.46, -0.263, 21.825], [0.03, -4.464, 21.825], [-2.437, -3.064, 21.825], [0.052, -7.265, 21.825], [-2.414, -5.865, 21.825], [0.075, -10.066, 21.825], [-2.391, -8.666, 21.825], [0.098, -12.867, 21.825], [-2.368, -11.467, 21.825], [-0.8, -3.064, 23.953], [-3.267, -1.664, 23.953], [-0.777, -5.865, 23.953], [-3.244, -4.464, 23.953], [-0.754, -8.666, 23.953], [-3.221, -7.265, 23.953], [-0.732, -11.467, 23.953], [-3.198, -10.066, 23.953], [-0.823, -0.263, 23.953], [-3.175, -12.867, 23.953]]}, "structure_relaxed_by_DFT": {"cell_angstrom": [[-4.911, 0.0, 0.0], [0.115, -14.005, 0.0], [0.0, 0.0, 29.453]], "elements": ["O", "O", "O", "O", "O", "O", "Mg", "Mg", "Mg", "W", "W", "W", "O", "O", "O", "O", "O", "O", "O", "O", "O", "O", "O", "O", "W", "W", "W", "Mg", "Mg", "Mg", "O", "O", "O", "O", "O", "O", "O", "O", "O", "O", "O", "O", "Mg", "Mg", "Mg", "W", "W", "W", "O", "O", "O", "O", "O", "O", "O", "O", "O", "O", "O", "O", "W", "W", "W", "Mg", "Mg", "Mg", "O", "O", "O", "O", "O", "O", "Ru", "Ru", "Ru", "Ru", "Ru", "Ru", "Ru", "Ru", "Ru", "Ru", "Ru", "Ru", "Ru", "Ru", "Ru", "Ru", "Ru", "Ru", "Ru", "Ru", "Ru", "Ru", "Ru", "Ru", "Ru", "Ru", "Ru", "Ru", "Ru", "Ru", "Ru", "Ru", "Ru", "Ru", "Ru", "Ru", "Ru", "Ru", "Ru", "Ru"], "positions_angstrom": [[-2.027, -8.118, 5.506], [-2.065, -3.45, 5.506], [-1.988, -12.786, 5.506], [-0.29, -5.864, 5.5], [-0.328, -1.196, 5.5], [-0.251, -10.532, 5.5], [-3.593, -9.325, 6.029], [-3.632, -4.656, 6.029], [-3.555, -13.993, 6.029], [-1.159, -6.986, 6.571], [-1.197, -2.318, 6.571], [-1.121, -11.654, 6.571], [-4.56, -8.025, 7.076], [-4.599, -3.357, 7.076], [-4.522, -12.694, 7.076], [-2.674, -5.964, 7.076], [-2.712, -1.295, 7.076], [-2.636, -10.632, 7.076], [-0.244, -5.981, 8.261], [-0.282, -1.312, 8.261], [-0.205, -10.649, 8.261], [-2.093, -8.019, 8.265], [-2.131, -3.351, 8.265], [-2.054, -12.688, 8.265], [-3.622, -7.005, 8.715], [-3.661, -2.337, 8.715], [-3.584, -11.674, 8.715], [-1.151, -9.337, 9.537], [-1.189, -4.668, 9.537], [-1.228, 0.0, 9.537], [-2.893, -5.802, 9.818], [-2.931, -1.134, 9.818], [-2.855, -10.47, 9.818], [-4.358, -8.203, 9.818], [-4.396, -3.535, 9.818], [-4.32, -12.871, 9.818], [-1.903, -8.202, 11.183], [-1.941, -3.535, 11.22], [-1.868, -12.871, 11.182], [-0.43, -5.806, 11.184], [-0.472, -1.142, 11.217], [-0.398, -10.472, 11.181], [-3.605, -9.34, 11.465], [-3.649, -4.666, 11.476], [-3.676, -0.006, 11.474], [-1.159, -7.013, 12.289], [-1.205, -2.338, 12.327], [-1.139, -11.665, 12.288], [-4.53, -8.022, 12.736], [-4.573, -3.354, 12.784], [-4.509, -12.697, 12.726], [-2.697, -5.976, 12.73], [-2.75, -1.32, 12.775], [-2.677, -10.655, 12.734], [-0.229, -5.944, 13.914], [-0.304, -1.316, 13.978], [-0.219, -10.639, 13.923], [-2.072, -8.034, 13.925], [-2.108, -3.35, 13.987], [-2.069, -12.731, 13.91], [-3.605, -6.972, 14.35], [-3.658, -2.325, 14.408], [-3.601, -11.703, 14.353], [-1.142, -9.336, 15.112], [-1.165, -4.678, 15.108], [-1.245, 0.005, 15.101], [-2.745, -5.881, 15.502], [-2.899, -1.15, 15.573], [-2.755, -10.595, 15.503], [-4.434, -8.085, 15.512], [-4.411, -3.48, 15.605], [-4.474, -12.799, 15.489], [0.004, -1.687, 17.699], [-2.539, -0.354, 17.607], [0.08, -4.338, 17.608], [-2.458, -3.056, 17.703], [0.083, -7.351, 17.617], [-2.477, -5.87, 17.608], [0.081, -10.059, 17.707], [-2.43, -8.665, 17.707], [0.166, -12.843, 17.595], [-2.408, -11.372, 17.623], [-0.832, -3.07, 19.649], [-3.284, -1.663, 19.689], [-0.779, -5.864, 19.587], [-3.252, -4.477, 19.654], [-0.773, -8.652, 19.643], [-3.246, -7.244, 19.658], [-0.753, -11.489, 19.619], [-3.197, -10.074, 19.69], [-0.842, -0.243, 19.61], [-3.174, -12.864, 19.62], [-0.003, -1.661, 21.704], [-2.47, -0.26, 21.704], [0.02, -4.462, 21.704], [-2.447, -3.061, 21.704], [0.043, -7.263, 21.704], [-2.424, -5.862, 21.704], [0.066, -10.064, 21.704], [-2.401, -8.663, 21.704], [0.088, -12.865, 21.704], [-2.378, -11.464, 21.704], [-0.81, -3.061, 23.831], [-3.277, -1.661, 23.831], [-0.787, -5.862, 23.831], [-3.254, -4.462, 23.831], [-0.764, -8.663, 23.831], [-3.231, -7.263, 23.831], [-0.741, -11.464, 23.831], [-3.208, -10.064, 23.831], [-0.833, -0.26, 23.831], [-3.185, -12.865, 23.831]]}, "run_times": ["search of a film's placings with PET-MAD (112 atoms): 108 s on 16 vCPUs (AMD EPYC).", "r²SCAN+rVV10 relaxation of a slab, 5 runs (40 to 112 atoms): 36 to 218 s each on 16 vCPUs (AMD EPYC, Intel Xeon).", "r²SCAN+rVV10 levels of a slab (112 atoms): 61 s on 16 vCPUs (AMD EPYC)."]}